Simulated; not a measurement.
{"formula": "Sr2La2MgTi3O12", "space_group": "P1", "property": "Bader charges", "method": {"name": "r²SCAN, with Bader's analysis of the density", "program": "our DFT code", "known_error": "In our tests on over 100 crystals, our DFT code's and VASP's mean charges of an element differed by 0.01 e in the median, and by about 0.3 e at most, in perchlorates, where our DFT code's match a calculation with all the electrons."}, "notes": ["Sites are numbered by element in the order of the structure's list, and are given only where an element's atoms differ by 0.05 e or more.", "A Bader charge is not an oxidation state: in a salt it's usually smaller, and in an alloy it also counts how the atoms share the space.", "Our own script averages the atoms' charges, and gives any maximum of the density on a bond between two like atoms of a non-metal or metalloid to those atoms.", "The remaining notes are on the crystal's structure and ground state.", "The gap in r²SCAN is typically 20 to 30% too narrow, by our tests."], "structure": {"cell": {"a": 5.549, "b": 5.56, "c": 7.825, "alpha": 89.96, "beta": 89.98, "gamma": 90}, "sites": [["Sr", "1a", 0, 0, 0], ["Sr", "1a", 0.4732, 0.4988, 0.4889], ["La", "1a", 0.5013, 0.4953, 0.007], ["La", "1a", 0.9615, 0.988, 0.4812], ["Mg", "1a", 0.4858, 0.9971, 0.2435], ["Ti", "1a", 0.4775, 0.9972, 0.7426], ["Ti", "1a", 0.9812, 0.4954, 0.7452], ["Ti", "1a", 0.9892, 0.4964, 0.2441], ["O", "1a", 0.2049, 0.7661, 0.2789], ["O", "1a", 0.217, 0.7706, 0.7076], ["O", "1a", 0.2588, 0.2819, 0.2138], ["O", "1a", 0.2625, 0.2714, 0.7755], ["O", "1a", 0.4832, 0.9278, 0.9831], ["O", "1a", 0.5094, 0.0486, 0.5049], ["O", "1a", 0.7313, 0.7333, 0.7146], ["O", "1a", 0.7273, 0.7217, 0.2697], ["O", "1a", 0.7557, 0.2409, 0.7787], ["O", "1a", 0.7638, 0.2391, 0.2147], ["O", "1a", 0.9906, 0.5508, 0.9903], ["O", "1a", 0.9925, 0.4306, 0.4983]], "relaxed_in": "r²SCAN", "starting_structure": "a calculated one from the Materials Project"}, "values": {"mean_charges_e": {"Sr": 1.62, "La": 2.16, "Mg": 1.75, "Ti": 2.32, "O": -1.36}, "charges_of_unlike_sites_e": {"O1": -1.4, "O2": -1.32, "O3": -1.4, "O4": -1.33, "O5": -1.38, "O6": -1.37, "O7": -1.32, "O8": -1.4, "O9": -1.31, "O10": -1.39, "O11": -1.32, "O12": -1.33}, "mean_basin_volumes_Å3": {"Sr": 15.3, "La": 17.6, "Mg": 4.3, "Ti": 6.7, "O": 12.6}}, "ground_state": {"method": "r²SCAN", "program": "our DFT code", "energy_above_hull_meV_per_atom": 16, "magnetic_order": "none"}, "run_times": {"this_property": ["Our DFT code, r²SCAN single point with Bader charges (20 atoms, 150 k-points): 25 s on 16 vCPUs (AMD EPYC)."]}}